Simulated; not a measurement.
{"formula": "ReSbO2F8", "space_group": "P2_1/c", "property": "spin–orbit splittings at the band edges", "method": {"name": "r²SCAN with spin–orbit coupling", "program": "dft", "known_error": "In our tests on 11 semiconductors with no atom heavier than tellurium, r²SCAN's split-off energies were typically 5% under the measured ones (in Carrier and Wei, arXiv:cond-mat/0403409), while its gaps are usually too narrow, and its spin splittings have had only one test against measurement (Sakano et al., arXiv:1205.3005)."}, "notes": ["The bands, and so the gap, were made self-consistent with spin–orbit coupling, with no atom moved.", "The crystal has an inversion, which with time reversal keeps every level twofold, so no band's spins are split.", "Coordinates of k are in the reciprocal axes of the conventional cell.", "The remaining notes are on the crystal's structure and ground state.", "The gap of a halide in r²SCAN+rVV10 is typically 25 to 35% too narrow, by our tests.", "With spin–orbit coupling a gap in r²SCAN+rVV10 is usually too narrow, so it needn't be nearer the real one than the gap without."], "caution": "The crystal's structure or ground state is in some doubt; see the notes after the results.", "values": {"r²SCAN_gap_without_the_coupling_eV": 4.4, "r²SCAN_gap_with_the_coupling_eV": 4.21, "valence_top_at": "near k = (0.08, 0, −0.5)", "conduction_bottom_at": "zone-boundary point k = (0.5, 0, 0)", "valence_spin_splitting_meV": 0, "valence_spin_splitting_coefficient_α_eV_Å": 0, "conduction_spin_splitting_meV": 0, "conduction_spin_splitting_coefficient_α_eV_Å": 0}, "structure": {"cell": {"a": 5.381, "b": 9.828, "c": 12.242, "beta": 98.64}, "sites": [["Re", "4e", 0.3441, 0.2387, 0.2227], ["Sb", "2a", 0, 0, 0], ["Sb", "2c", 0, 0, 0.5], ["O", "4e", 0.4121, 0.1731, 0.8395], ["O", "4e", 0.4979, 0.0926, 0.2503], ["F", "4e", 0.0237, 0.1852, 0.2352], ["F", "4e", 0.0803, 0.5804, 0.6396], ["F", "4e", 0.1101, 0.0949, 0.6413], ["F", "4e", 0.1912, 0.6516, 0.0509], ["F", "4e", 0.2013, 0.1603, 0.0552], ["F", "4e", 0.2711, 0.0729, 0.4407], ["F", "4e", 0.2829, 0.5786, 0.4551], ["F", "4e", 0.4472, 0.6784, 0.861]], "relaxed_in": "r²SCAN+rVV10", "starting_structure": "a measured one from the Crystallography Open Database"}, "ground_state": {"method": "r²SCAN+rVV10", "program": "dft", "energy_above_hull_meV_per_atom": 0, "magnetic_order": "none"}, "notes_on_the_results": {"notes": ["Without the coupling, neither edge is a threefold level that lies clear of the other bands, so no split-off energy is given.", "The remaining notes are on the crystal's structure and ground state.", "Its volume ends 5% smaller than in the measured structure from which it began. The calculation leaves out thermal and zero-point expansion.", "The ground state's band edges weren't searched for again with spin–orbit coupling, so its gap with that may be too wide."]}, "run_times": {"this_property": ["r²SCAN single point, 2 runs (48 atoms): 11 s (16 k-points) and 26 s (72 k-points) on 16 vCPUs (AMD EPYC).", "r²SCAN single point with band energies, 2 runs (48 atoms, 16 k-points): 15 s (bands at 21 k-points) and 33 s (bands at 55 k-points) on 16 vCPUs (AMD EPYC).", "r²SCAN+SOC single point with band energies (48 atoms, 16 k-points, with a search for the band edges over many further k-points): 46 s on 16 vCPUs (AMD EPYC).", "Together these used 35 vCPU-minutes."]}}